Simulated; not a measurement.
{"formula": "Cs2UO2(P2O7)", "space_group": "Pmmn", "property": "point defect", "of": {"defect": "N on O's site", "site": ["O", "2b", 0.25, 0.75, 0.0909]}, "method": {"name": "r²SCAN supercell at one k-point, searched from several starting structures in PBEsol, corrected for its size, and set against HSE06's band edges", "program": "VASP 6.6.1, with our DFT code for the band edges and the permittivity, our DFT code for the search for higher spins, and pydefect 0.10.1 for the correction", "known_error": "Twenty-four acceptors' levels were 0.26 eV from measured ones on average, and mostly too deep; formation energies were 0.5 eV off for Schottky and Frenkel pairs, nearly all in halides, and a like calculation of neutral oxygen vacancies was 0.8 eV off."}, "notes": ["Charges from +1 to −1 were calculated, in a supercell of 112 atoms whose images lie 12.4 Å apart. There, at one mean-value k-point, away from Γ, VASP relaxed eleven defect structures with PBEsol, and then, with r²SCAN, the best at each charge that the defect held. A relaxation stops, often at its first step in the second functional, once it is predicted to gain under 4 meV more in the first or 8 meV in the second, and that gain is counted. One that runs out of steps may have up to 50 meV left. The size correction (after Kumagai and Oba) uses a static permittivity of 5.4 to 9.0 by axis. Of three sites it is on the one that is lowest at a charge of −1, by 0.75 and 1.38 eV in PBEsol. Its other charges were started only there, and on another site its levels may differ. Of the seven sites that O has, only three were calculated.", "N₂ and O₂ are taken as no richer than at 1000 K and 1 bar, and all else is at 0 K.", "The remaining notes are on the crystal's structure and ground state.", "Where empty 5f levels set the gap, that in r²SCAN can be far narrower than a hybrid functional's, and we haven't tested it against measurement.", "With spin–orbit coupling a gap in r²SCAN is usually too narrow, so it needn't be nearer the real one than the gap without."], "caution": "Some of these results are doubtful; see the notes after them.", "structure": {"origin_choice": 2, "cell": {"a": 12.691, "b": 12.835, "c": 6.192}, "sites": [["Cs", "4e", 0.25, 0.0737, 0.4832], ["Cs", "4f", 0.5719, 0.25, 0.4926], ["U", "4c", 0, 0, 0], ["P", "4e", 0.25, 0.6328, 0.9938], ["P", "4f", 0.1313, 0.25, 0.9879], ["O", "2a", 0.25, 0.25, 0.0862], ["O", "2b", 0.25, 0.75, 0.0909], ["O", "4e", 0.25, 0.6331, 0.754], ["O", "4f", 0.1325, 0.25, 0.7483], ["O", "8g", 0.0453, 0.0118, 0.7274], ["O", "8g", 0.0811, 0.1535, 0.0942], ["O", "8g", 0.1515, 0.5849, 0.1004]], "relaxed_in": "r²SCAN", "starting_structure": "a calculated one from the Materials Project"}, "values": {"host_band_gap_eV": 4.35, "stable_charges": null, "transition_levels": [{"charges": "0/-1", "above_valence_band_eV": 2.25, "below_conduction_band_eV": 2.1}], "formation_energy_with_fermi_level_at_valence_band_top_eV": {"0": 2.97, "-1": 5.22}, "formation_energy_with_fermi_level_in_mid_gap_eV": 2.97, "growth_for_these_energies": {"favours_the_defect": "most", "chemical_potentials_from_elements_at_0_K_eV": {"N": -1.03, "O": -2.46}, "in_equilibrium_with": ["N₂ gas at 1000 K and 1 bar", "solid Cs₂U(PO₄)₂ (structure by analogy)"]}, "unpaired_electrons": {"0": 1, "-1": 0}, "capture_of_a_carrier": {"charge_before": -1, "captures": "hole", "zero_phonon_line_eV": 2.25, "relaxation_energy_eV": null, "mean_phonon_energy_meV": null, "huang_rhys_factor": null, "classical_barrier_to_nonradiative_capture_eV": null, "emission_peak_if_radiative_eV": null, "emission_width_at_300_K_eV": null}}, "ground_state": {"method": "r²SCAN", "program": "our DFT code", "energy_above_hull_meV_per_atom": 0, "magnetic_order": "none"}, "notes_on_the_results": {"notes": ["Aligned by the mean electrostatic potential, HSE06's valence-band top lies 0.84 eV below r²SCAN's, and its conduction-band bottom 0.99 eV above r²SCAN's, whose gap is 2.52 eV with the supercell's settings. These values leave out spin–orbit coupling, which narrows the ground state's gap by 0.21 eV. Unless it is said below, a deep level stays put while those edges move, so its depth changes by that edge's shift.", "At a charge of −1, it has 2 P at 1.59 Å, where O had 2 P at 1.62 Å. At a charge of 0, with one unpaired electron and 65% of the atoms' spin on one N, it has 2 P at 1.67 Å, where O had 2 P at 1.62 Å. At a charge of +1, with two unpaired electrons and 54% of the atoms' spin on one N, it has 2 P at 1.68 Å, where O had 2 P at 1.62 Å.", "Where a closed shell's last filled and first empty orbitals lay close in energy and were at least partly localised, our DFT code relaxed it in r²SCAN both without spin and as a triplet. For the charge of +1, where they lay 0.03 eV apart, the triplet was then relaxed in VASP too, and there it lies 0.47 eV lower than the closed shell, and so takes its place. No state with opposed spins and no net moment was sought.", "At a charge of −1 the defect can capture a hole from the valence-band top, which frees 2.25 eV. The energy that the atoms then give to phonons is uncertain, since before they move the captured carrier may lie partly in a band, so it isn't given, and nor is what follows from it. Any error in HSE06's gap passes into these energies. The hole is taken from its band's edge, though by this method it first traps itself in this crystal, by 0.95 eV, which would lower the zero-phonon line by as much.", "Much of the conduction-band bottom lies on U, whose 5f levels r²SCAN misplaces, so the defect's levels are less sure than usual.", "This method gives each carrier all of its band edge's move from r²SCAN to HSE06, or none of it, though a carrier may really take a part. Carriers that several atoms near the defect share are given none, which may leave the calculated state too low at a charge of +1. So the energy at a charge of +1 turns on that, and isn't settled. That leaves the list of stable charges and the level (+1/0) unsettled.", "At a charge of +1, but for the move of the valence-band top to HSE06's, holes are bound hardly more deeply than in the perfect crystal, if at all, and may lie on the host. So that charge isn't counted. Whether a charge more positive than 0 is stable isn't known, since that turns on an energy that this method can't give.", "Each charge's spin was chosen at a k-point that splits degenerate levels, and in PBEsol unless another came close there or a triplet was run as above, so a higher one may be the true one. Only the nearest neighbours are listed, so longer bonds may be left out. HSE06 often makes so wide a gap too narrow, by a few tenths of an eV or, in the widest, by over 2 eV, so levels may lie further from one edge or both than is given, and one just inside the true gap may be missed. The edges' error also passes into the formation energies of charged states, and of those with a shallow or localised carrier.", "With two or more holes, this defect may have a lower structure than the search found, since the atoms around it can then bond or move in more ways than were tried. So the values that this is likeliest to change aren't given, and the others are for the structures that were found.", "The remaining notes are on the crystal's structure and ground state.", "The ground state's band edges weren't searched for again with spin–orbit coupling, so its gap with that may be too wide."]}, "run_times": {"this_property": ["Our DFT code, r²SCAN single point (56 atoms, 12 k-points): 32 s on 4 vCPUs (AMD EPYC).", "Our DFT code, HSE06 single point with band energies (56 atoms, 6 k-points, bands at 1 k-point): 3.2 min on 32 vCPUs (AMD EPYC).", "Our DFT code, r²SCAN single point with band energies (56 atoms, 45 k-points, bands at 4 k-points): 20 s on 16 vCPUs (AMD EPYC).", "Our DFT code, r²SCAN DFPT Γ-point phonons, permittivity and Born charges with their ground state (56 atoms, 24 k-points, 96-point k-mesh for the field's response in a reduced basis): 73 min on 32 vCPUs (AMD EPYC).", "pydefect, finite-size charge corrections, 13 runs: 3 to 5 s each on 4 vCPUs, summing to 44 s.", "Our DFT code, r²SCAN relaxation of a supercell's atoms, to compare its spins (112 atoms, 1 k-point, 4 steps): 4.7 min on 4 vCPUs (Intel Xeon).", "Our DFT code, r²SCAN relaxation of a supercell's atoms, to compare its spins (112 atoms, 1 k-point, spin-polarised, 8 steps): 5.3 min on 16 vCPUs (Intel Xeon).", "Its runs, timed or not, include those on the perfect crystal, and any on an element, but not those behind its hull of competing phases."]}}